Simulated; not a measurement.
{"formula": "ZnC4O4·2H2O", "space_group": "C2/c", "property": "lattice thermal conductivity", "of": {"temperature_K": 300}, "method": {"name": "the phonons' Boltzmann equation with three-phonon, four-phonon and isotope scattering, and wave-like tunnelling between branches, on forces from r²SCAN", "program": "The DFT code, phono3py 4.13 and FourPhonon 1.3, with our own scripts for the force constants", "known_error": "In our tests near 300 K, some in PBEsol, crystals that were too anharmonic for this method or had imaginary modes came out at 0.3 to 4 times the measured value."}, "notes": ["An element's sites are numbered in the order in which the structure lists them.", "Wavevectors q are in the reciprocal axes of the conventional cell.", "The remaining notes are on the crystal's structure and ground state.", "The gap in r²SCAN is typically 20 to 30% too narrow, by our tests."], "caution": "Some of these results are doubtful; see the notes after them.", "structure": {"cell": {"a": 13.133, "b": 7.17, "c": 7.753, "beta": 123.65}, "sites": [["Zn", "4c", 0.25, 0.25, 0], ["H", "8f", 0.0268, 0.1862, 0.941], ["H", "8f", 0.1388, 0.0782, 0.1329], ["C", "8f", 0.0417, 0.3716, 0.3401], ["C", "8f", 0.1397, 0.3817, 0.5564], ["O", "8f", 0.1068, 0.1293, 0.9952], ["O", "8f", 0.1257, 0.2876, 0.6797], ["O", "8f", 0.2301, 0.4824, 0.6057]], "relaxed_in": "r²SCAN", "starting_structure": "a measured one from the Crystallography Open Database"}, "values": {"conductivity_W_per_m_K": null}, "ground_state": {"method": "r²SCAN", "program": "dft", "energy_above_hull_meV_per_atom": 222, "magnetic_order": "none"}, "notes_on_the_results": {"notes": ["The conductivity isn't settled, since the calculation gives its phonons a mean width of 18.6% of their frequencies, counting none as over 100%, which is too wide for the method, whose limit is 8%. That width may be the method's error, since the crystal has stiff bonds, with phonons up to 3561 cm⁻¹, and where such bonds swing, as in a molecular ion, this method can overstate four-phonon scattering. Without four-phonon scattering, whose calculated rates are unsure once they are so high, the mean width would be 5.0%. The fitted force constants give no imaginary phonon.", "The solution itself came to 1.38 W/(m K), as a mean over directions. That and the figures below may be far off, and count as no values. In our tests, crystals that were too anharmonic mostly came out at 0.4 to 0.9 times their measured conductivities, but CuI at 4 times. The force constants were fitted to the forces in 70 randomly displaced supercells, with Born charges found by perturbation theory with r²SCAN.", "By direction, the solution came to 1.21 W/(m K) along a, 0.75 along b and 1.64 along c, and its principal values are 0.75, 1.15 and 2.24. The lowest lies along b.", "The heat capacity is 2.23 MJ/(m³ K). In displacements as large as classical thermal motion's, the cubic forces are 16% of the harmonic ones. The strongest bonds set that figure, which says little of a loosely held atom. Over all the modes, most of which carry little heat, the phonons' widths are on average 18.6% of their frequencies, and would be 5.0% without four-phonon scattering. Four-phonon collisions make 59% of the scattering of those that carry the heat.", "Half of the heat is carried by phonons below 49 cm⁻¹, and nine tenths below 184, in a spectrum that reaches 3561 and whose widest gap runs from 2281 to 3443. Half is carried by free paths of over 3.1 nm, in modes that hold 0.97% of the heat capacity. Half is carried by phonons that are faster than 2.4 km/s, and half by those that live longer than 1.0 ps. These medians follow whichever modes still carry the heat, so more scattering can raise them. Those figures are of the mean over directions. In the worst one, half of the heat is carried by modes that hold 0.37% of the heat capacity, and the carriers' velocities have a median component that way of 1.6 km/s, and their lifetimes a median of 1.7 ps. In the best, those are 0.85%, 2.0 km/s and 0.69 ps.", "By frequency, in steps of 25 cm⁻¹ from zero, the shares of the heat are 18, 33, 13, 11, 7, 4, 3, 3, 3 and 2%, with 4% above 250. By branch, counted from the lowest at each wavevector, the first 6 carry 21, 29, 11, 3, 2 and 2%, and the other 84 together 31%.", "These are the 8 modes with the largest shares of the heat on this mesh of 210 wavevectors, each with its number of equivalent wavevectors, its frequency, speed and lifetime, and their joint share: branch 2 at q = (1/3, 0, −1/5), ×2, 30 cm⁻¹, 3.5 km/s, 4.5 ps, 3.6%; branch 7 at q = (0, 0, 1/5), ×2, 91 cm⁻¹, 6.8 km/s, 1.1 ps, 3.3%; branch 2 at q = (1/3, 1/7, −1/5), ×4, 34 cm⁻¹, 3.6 km/s, 2.5 ps, 3.2%; branch 1 at q = (1/3, 1/7, −1/5), ×4, 19 cm⁻¹, 3.0 km/s, 3.1 ps, 3.0%; branch 2 at q = (0, 1/7, 0), ×2, 18 cm⁻¹, 2.7 km/s, 9.4 ps, 2.8%; branch 2 at q = (0, 1/7, 1/5), ×4, 32 cm⁻¹, 3.0 km/s, 2.5 ps, 2.4%; branch 3 at q = (0, 1/7, 0), ×2, 21 cm⁻¹, 3.0 km/s, 6.0 ps, 2.3%; branch 2 at q = (0, 0, 1/5), ×2, 24 cm⁻¹, 2.8 km/s, 4.2 ps, 2.1%. The modes nearest Γ also stand for the longer waves that the mesh misses, so their shares, and those of the lowest frequencies, depend on the mesh. The four-phonon rates are sampled at random, so the lifetime and share of a mode that is scattered mostly that way can be far off.", "It would be 59% higher without four-phonon scattering, the same with one isotope of each element, and the same by relaxation times. Tunnelling between modes gives 71% of it, or 0.98 W/(m K), which is left out of the shares of the heat above. Our own correction for the longest sound waves, which phono3py's mesh samples poorly, gives 5% of the conductivity. In grains of 100 nm, whose walls scatter every phonon, it is 1.35 W/(m K), or 98% as much. That includes 0.98 W/(m K) of tunnelling, which was calculated again with the walls' scattering added to the modes' widths. Of the heat in those grains, tunnelling aside, half is carried below 52 cm⁻¹ and nine tenths below 187, and the lowest three branches carry 60%. With tunnelling, the conductivity within such a grain is 1.19 W/(m K) along a, 0.73 along b and 1.61 along c. Tunnelling isn't calculated again for the mean values without four-phonon scattering and with one isotope of each element, but is held at 0.98 W/(m K).", "By the fitted force constants, the lowest optical mode at Γ is 66 cm⁻¹, with 85% of its kinetic energy on O (47% on O3 and 30% on O1) and 11% on C; and the lowest mode of the waves that double the cell, at q = (1/2, 1/2, 1/2), is 32 cm⁻¹, with 45% of its kinetic energy on O (16% on O1 and 15% on O3), 38% on Zn and 15% on C. Under 40 cm⁻¹ the fit can be off by tens of cm⁻¹, and can hide a weak instability. A mode can be low because its atoms are heavy, so these shares needn't show which atom is held most loosely.", "At 300 K its phonons are strongly damped. Heat then also shifts their frequencies, which is left out, and can change the value by a third or more. The widths and the four-phonon share may be too high, and the conductivity too low, since the crystal has stiff bonds, with phonons up to 3561 cm⁻¹, and where such bonds swing, as in a molecular ion, this method can overstate four-phonon scattering. Hydrogen's zero-point motion is large, and its effect on the force constants is left out. In our test, r²SCAN gave LiH 1.5 times its measured conductivity, and NaH 3 times a pressed pellet's.", "A separate calculation of its harmonic spectrum, by frozen waves, found no imaginary mode at its own wavevectors."]}, "run_times": {"this_property": ["Drawing of randomly displaced supercells: 4 s on 4 vCPUs (AMD EPYC).", "r²SCAN single point, 74 runs: from 4 s (90 atoms, 4 k-points) to 21 s (150 atoms, 2×2×2 k-mesh) on 16 vCPUs, summing to 12 min.", "r²SCAN DFPT permittivity and Born charges with their ground state (30 atoms, 36 k-points, further k-points of its own for the field's response): 15 s on 16 vCPUs (AMD EPYC).", "phono3py and FourPhonon, phonon Boltzmann transport with three-phonon scattering and randomly sampled four-phonon processes, after a fit of force constants to given forces (30 atoms, 210 three-phonon q-points): 9.6 min on 16 vCPUs (AMD EPYC).", "Together these used 5.8 vCPU-hours."]}}